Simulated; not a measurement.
{"fragment": "cyclo[C(CH3)CH2CH2CHCH]", "formula": "C6H9", "face": "HfN(100)", "about": "Part of a network of reactions for the thermal atomic layer deposition of HfN on itself. The slab was cut from the crystal at rev-vdW-DF2's lattice (a = 4.529 Å), and is 6.9 Å thick, with its lowest 50% of atoms held and Hf and N outermost. In rev-vdW-DF2 it had the lowest surface energy of 6 endings with the film's own formula, of 6 low-index faces that aren't polar, each in its smallest cell. In rev-vdW-DF2's tests of this slab with Cl, CO and an adatom, a finer k-mesh than the energies' moved an energy of adsorption by up to 0.02 eV (1.1%), a wider cell (where the site was the same) by 0.01 eV (0.6%), and more held layers by 0.07 eV (3.0%), where the percentages are of those energies' mean size. Its low work function can bring the program's warning of density in the vacuum, but 7.5 Å more vacuum moved the energies of NH₃, NH₂ and Br by at most 0.001 eV (0.1% of their binding). Vibrations are taken on a rigid slab, so by the reduced mass the stretch of a bond to one of its N, other than H's, can be a quarter or more too low.", "method": "Plane-wave PAW DFT. rev-vdW-DF2 made the structures and vibrations, from starts that learned potentials proposed, and r²SCAN+rVV10, optB88-vdW and RPBE are single points on those structures. optB88-vdW is close kin to rev-vdW-DF2, so their agreement shows little, and RPBE has no dispersion, so it binds large fragments too weakly. A star marks what is adsorbed. Each fragment is alone in its cell on a clean face, where a film that grows is crowded and rough. Energies are electronic, with no zero-point energy unless they say so. The slab is Hf40N40, with its lowest 40 atoms held, in a cell of 1.03 nm² by 25 Å, with a dipole correction. Its k-mesh is 2×2 shifted for structures and 3×3 for energies, which are extrapolated from a Gaussian smearing of 0.2 eV. Each energy had a search for lower electronic states. rev-vdW-DF2's also tested for a magnet, and the other methods have spin only where it found one. Free molecules and solids were relaxed in rev-vdW-DF2 too, in cells and meshes of their own, and each method has one cutoff for them and the slab. Atoms count as bonded within 1.22 times the sum of their covalent radii plus 0.1 Å, and hollows of different stacking aren't told apart. Wavenumbers are with the slab held still, so by the reduced mass the stretch of a bond to one of its atoms is too low, by up to about half where that atom is much the lighter.", "search": "The learned potential PET-MAD relaxed 112 starts, which were made by docking it at random sites. It then tried 96 changes to the lowest. Another learned potential relaxed 144 more starts. DFT relaxed 4 of the proposed structures.", "known_errors": ["Against 9 binding energies of H, O and small molecules on Ru, Rh and Ir, derived from measurements, the mean absolute error was 0.33 eV (29% of the mean size) in rev-vdW-DF2, 0.49 (43%) in r²SCAN+rVV10, 0.33 (29%) in optB88-vdW and 0.29 (25%) in RPBE. In rev-vdW-DF2, all of them were too strong. RPBE's error is mostly that of NH₃ and two alkanes, which it binds too weakly or not at all. In rev-vdW-DF2, 7 differences between them of over 0.2 eV (0.61 on average) were 25% off, and 100% had the right sign. So rev-vdW-DF2 missed our pass mark (0.2 eV and 25%, with differences under 50% off and 85% right in sign). Trends between faces are barely tested. No measured case had a halogen, a precursor or a large ligand, or was on Mo or a compound.", "A random 75 early fragments were searched again, about three times as hard and from another seed. In rev-vdW-DF2 that found a state over 0.1 eV lower (3% of a mean formation energy) in 6 of them, by at most 0.8 eV. The larger ones among them had had about 50 to 65 starts on PET-MAD, where later ones have 112."], "first_starts_that_became_something_else_on_PET-MAD": {"[CH3][C]12[CH][CH]1[CH2][CH2]2*": 1}, "formation_energy_eV": {"reaction": "6 CH4(g) → cyclo[C(CH3)CH2CH2CHCH]* + 7.5 H2(g)", "rev-vdW-DF2": 4.39, "r²SCAN+rVV10": 4.78, "optB88-vdW": 4.2, "RPBE": 6.33, "range": "2.13 eV, 43% of their mean size (0.58 eV without RPBE)", "signs": "agree"}, "in_rev-vdW-DF2": {"bonded": "C to 1 Hf (×2)", "bonds_to_the_slab_Å": {"C5–Hf(s)": [2.81], "C8–Hf(s)": [2.41]}, "own_bonds_Å": {"C1–C5": 1.5, "C5–C6": 1.38, "C6–C8": 1.46, "C8–C10": 1.55, "C5–C13": 1.52, "C10–C13": 1.56}, "bader_charge_e": -0.71, "bader_charges_e": {"C1": 0.02, "C5": -0.15, "C6": -0.1, "C8": -0.32, "C10": 0.06, "C13": 0.05}, "work_function_eV": {"clean": 2.87, "with_it": 2.8}, "d_band_centre_of_the_bonded_atoms_when_clean_eV": 1.44, "largest_move_of_a_slab_atom_Å": 0.18, "wavenumbers_cm-1": "61 80 97 133 195 220 232 254 309 329 492 571 685 763 805 848 876 881 920 957 996 1003 1032 1079 1137 1147 1206 1231 1254 1297 1351 1403 1415 1423 1442 1539 2738 2759 2882 2897 2912 2928 2946 2983 3048", "poses_and_their_eV_above_it_on_the_structures_mesh": [["C to 1 Hf (×2)", 0.0], ["C to 1 Hf", 0.17]], "structure_Å": "C1 0.00 0.00 3.13; H2 -0.85 0.50 2.64; H3 -0.20 0.05 4.22; H4 0.91 0.59 2.93; C5 0.15 -1.43 2.69; C6 1.33 -2.11 2.51; H7 2.31 -1.61 2.51; C8 1.20 -3.56 2.37; H9 1.97 -4.11 2.93; C10 -0.24 -3.83 2.87; H11 -0.24 -4.32 3.86; H12 -0.82 -4.54 2.22; C13 -0.95 -2.44 2.95; H14 -1.40 -2.26 3.94; H15 -1.81 -2.37 2.24; Hf(s) 0.59 -1.01 -0.06; Hf(s) 1.61 -4.03 0.04"}, "run_times": ["a search for a fragment's poses with the learned potential PET-MAD (95 atoms): 505 s on 16 vCPUs (AMD EPYC).", "relaxations with a learned potential, and not DFT (95 atoms): 19 s on one shared H100.", "rev-vdW-DF2 relaxation of a slab, 5 runs (80 to 95 atoms): 41 to 417 s each on 16 vCPUs (AMD EPYC, Intel Xeon).", "rev-vdW-DF2 single point on a slab, with a search for lower electronic states, 3 runs (80 to 95 atoms): 50 to 641 s each on 16 vCPUs (AMD EPYC, Intel Xeon).", "r²SCAN+rVV10 single point on a slab, with a search for lower electronic states, 2 runs (80 to 95 atoms): 185 to 205 s each on 16 vCPUs (AMD EPYC).", "optB88-vdW single point on a slab, with a search for lower electronic states, 2 runs (80 to 95 atoms): 68 to 157 s each on 16 vCPUs (AMD EPYC, Intel Xeon).", "RPBE single point on a slab, with a search for lower electronic states, 2 runs (80 to 95 atoms): 60 to 65 s each on 16 vCPUs (AMD EPYC).", "rev-vdW-DF2 force constants of an adsorbate by finite differences in the DFT code, 3 runs (95 atoms): 477 to 1,496 s each on 16 vCPUs (AMD EPYC, Intel Xeon)."]}